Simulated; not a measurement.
{"formula": "TmPtSb", "space_group": "F-43m", "property": "point defect", "of": {"defect": "C on Sb's site"}, "method": {"name": "HSE06 supercell at one k-point, with the atoms held where r²SCAN left them after a search in PBEsol, and corrected for its size", "program": "VASP 6.6.1, with our DFT code for the band gap and the permittivities, and pydefect 0.10.1 for the correction"}, "notes": ["Charges from +3 to −1 were calculated, in a supercell of 48 atoms whose images lie 11.3 Å apart. There, at one mean-value k-point, away from Γ, VASP relaxed 16 defect structures with PBEsol, and then, with r²SCAN, the best at each charge that the defect held. A relaxation stops, often at its first step in the second functional, once it is predicted to gain under 4 meV more in the first or 8 meV in the second, and that gain is counted. One that runs out of steps may have up to 50 meV left. The size correction (after Kumagai and Oba) uses a static permittivity of 16.8, from our DFT code's perturbation theory with r²SCAN. That functional gives this crystal a direct gap of only 0.29 eV, so the permittivity is a rough one, from a coarse k-mesh that avoids the points of high symmetry.", "This method can miss carriers that trap themselves on low-spin Co in its oxides, so it may miss one on Pt here, and a shallow level may in truth be deep.", "Only the nearest neighbours are listed, so longer bonds may be left out.", "A shallow level's depth isn't the hybrid's own, since the model takes its mass and permittivity from the study in r²SCAN.", "The remaining notes are on the crystal's structure and ground state.", "Tm is calculated as trivalent, with its 4f electrons held in the core, so their moment and levels are left out. Its PAW file is pslibrary's, regenerated with an added f projector that was set by agreement with VASP.", "Tm's empty 4f level may really lie below the conduction band, and narrow the gap.", "The ground state's band edges weren't searched for again with spin–orbit coupling, so its gap with that may be too wide. The ground state's two gaps alone don't show whether spin–orbit coupling has inverted the bands.", "With spin–orbit coupling a gap in r²SCAN is usually too narrow, unless the bands are inverted, so it needn't be nearer the real one than the gap without.", "The ground state's values with spin–orbit coupling are our DFT code's without it, plus the changes that VASP finds in r²SCAN, since our DFT code can't add it with our PAW files that hold 4f electrons in the core."], "caution": "The crystal's structure or ground state is in some doubt; see the notes after the results.", "values": {"host_band_gap_eV": 0.61, "stable_charges": [0, -1], "transition_levels": [{"charges": "0/-1", "above_valence_band_eV": 0.01, "below_conduction_band_eV": 0.6, "kind": "shallow acceptor"}]}, "structure": {"cell": {"a": 6.511}, "sites": [["Tm", "4a", 0, 0, 0], ["Pt", "4c", 0.25, 0.25, 0.25], ["Sb", "4b", 0.5, 0.5, 0.5]], "relaxed_in": "r²SCAN", "starting_structure": "a calculated one from the Materials Project"}, "ground_state": {"method": "r²SCAN", "program": "our DFT code", "energy_above_hull_meV_per_atom": 0, "magnetic_order_without_4f_moments": "none"}, "notes_on_the_results": {"notes": ["VASP then ran HSE06 on two of the defect's structures and on the perfect cell, with the atoms held. Those are the states that were stable in r²SCAN or might become so, and the hybrid hasn't tested any other charge. The valence-band top is the perfect cell's highest level, moved by r²SCAN's step from its k-point to the true top, and the gap of 0.6 eV is HSE06's by our DFT code. These values leave out spin–orbit coupling, which narrows the ground state's gap by 0.23 eV. The 4f electrons of Tm are held in the core, so any band edge, level or trapping that they would bring is left out.", "As the Fermi level rises through the gap, the defect's charge goes from 0 to −1. (0/−1) is shallow: no deeper state of its hole was found, and a hydrogen-like model with a calculated band mass of 0.31 free-electron masses binds it by roughly 0.015 eV. No positive state was found to be stable in the gap.", "Counting from the valence-band top, the study from r²SCAN's energies, in the same gap, has (0/−1) shallow, about 0.015 eV from the valence-band top by a hydrogen-like model.", "At a charge of −1, it has 4 Pt at 2.81 to 2.88 Å and 6 Tm at 3.08 to 3.13 Å, where Sb had 4 Pt at 2.82 Å and 6 Tm at 3.26 Å.", "The remaining notes are on the crystal's structure and ground state.", "Without spin–orbit coupling, a narrow gap in r²SCAN of a compound of Sb, Te, Hg or Tl can be too wide as well as too narrow."], "on_the_method": {"known_error": "Only two deep acceptors' levels were checked, which were 0.06 and 0.13 eV deeper than measured."}}, "run_times": {"this_property": ["Our DFT code, r²SCAN single point (3 atoms, 5×5×5 k-mesh): 4 s on 4 vCPUs (AMD EPYC).", "Our DFT code, HSE06 single point (3 atoms, 6×6×6 k-mesh): 12 s on 16 vCPUs (AMD EPYC).", "Our DFT code, HSE06 single point with band energies (3 atoms, 6×6×6 k-mesh, bands at 2 k-points): 25 s on 16 vCPUs (AMD EPYC).", "Our DFT code, r²SCAN single point with band energies (3 atoms, 7×7×7 k-mesh, bands at 4 k-points): 5 s on 4 vCPUs (AMD EPYC).", "Our DFT code, r²SCAN DFPT permittivity and Born charges with their ground state (3 atoms, 5×5×5 k-mesh): 31 s on 4 vCPUs (AMD EPYC).", "Our DFT code, r²SCAN DFPT Γ-point phonons with their ground state (3 atoms, 5×5×5 k-mesh): 48 s on 4 vCPUs (AMD EPYC).", "pydefect, finite-size charge corrections, 19 runs: 2 to 3 s each on 4 vCPUs, summing to 40 s.", "Its runs, timed or not, include those on the perfect crystal, and the semilocal search for the defect's structures."]}}